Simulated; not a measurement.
{"material": "amorphous Fe₇₆Hf₁₆Cr₈", "nominal_atomic_percent": {"Cr": 8.0, "Fe": 76.0, "Hf": 16.0}, "how_its_cells_were_made": "The learned potential PET-OMat-S 1.0 cooled 4 melts of about 100 atoms (starting temperature 1700 to 1900 K) at 14 to 15 K/ps, with its pressure corrected to DFT's, to 45% of their starting temperature, and then to 300 K in a few ps. VASP, in r²SCAN at one k-point, with collinear spin from a ferromagnetic start, then relaxed each glass's atoms and volume at 0 K. So fast a quench leaves more disorder than a real glass has, and the composition may really crystallise or unmix.", "cell": "Number 4 of 4. One cell's values scatter about the glass's.", "atoms_in_the_cell": {"Cr": 8, "Fe": 76, "Hf": 16}, "structure": {"method": "A learned potential's quench, relaxed in r²SCAN by VASP.", "cubic_cell_side_angstrom": 11.053, "positions_angstrom": {"Cr": [[2.13, 1.19, 5.26], [0.19, 5.77, 4.09], [2.68, 1.65, 2.55], [1.86, 10.31, 9.81], [4.52, 0.11, 8.52], [1.35, 7.24, 6.06], [9.78, 5.31, 0.18], [8.03, 0.22, 10.58]], "Fe": [[5.04, 6.93, 0.48], [3.24, 8.45, 5.2], [1.22, 8.35, 3.7], [8.99, 9.09, 9.44], [8.41, 5.77, 6.49], [8.33, 9.25, 0.87], [5.12, 2.26, 1.33], [7.68, 7.78, 7.69], [10.76, 5.38, 6.57], [8.37, 2.43, 8.82], [10.64, 10.29, 0.07], [3.68, 2.4, 9.3], [9.52, 9.85, 7.17], [4.12, 2.19, 6.76], [0.54, 8.51, 9.19], [3.17, 8.9, 7.85], [10.35, 7.63, 7.53], [0.59, 10.63, 3.66], [5.43, 6.59, 8.72], [2.93, 10.42, 3.89], [8.1, 4.14, 10.37], [9.62, 10.78, 4.84], [2.15, 5.02, 5.89], [9.34, 5.89, 8.78], [10.93, 1.26, 6.14], [0.54, 6.32, 1.82], [0.71, 1.66, 1.16], [1.29, 2.1, 9.93], [6.28, 7.18, 2.52], [7.39, 0.66, 4.39], [10.68, 3.89, 9.18], [9.61, 3.32, 6.95], [7.18, 7.51, 4.88], [9.84, 2.22, 10.88], [6.0, 0.47, 6.45], [0.4, 1.88, 3.57], [2.4, 4.48, 9.7], [0.21, 3.59, 5.04], [1.79, 10.38, 1.59], [4.32, 10.9, 1.94], [7.43, 2.35, 0.62], [2.63, 6.15, 3.92], [10.05, 7.73, 0.07], [5.56, 0.52, 10.82], [9.19, 2.26, 4.61], [2.92, 3.22, 0.66], [3.76, 10.68, 6.17], [10.45, 9.0, 2.23], [6.08, 6.01, 6.48], [4.47, 4.4, 7.87], [9.05, 4.71, 4.59], [6.66, 0.35, 2.07], [0.69, 4.03, 0.39], [0.7, 6.22, 10.31], [4.52, 4.48, 5.38], [1.54, 4.04, 2.63], [7.07, 4.82, 8.38], [8.07, 9.36, 3.28], [3.78, 9.59, 11.0], [7.14, 4.79, 1.56], [7.43, 10.71, 8.26], [5.42, 8.64, 6.75], [2.2, 0.69, 7.94], [3.73, 6.65, 6.82], [1.4, 5.97, 8.12], [2.69, 5.65, 0.93], [6.04, 2.25, 8.73], [5.93, 9.18, 1.22], [7.57, 9.71, 5.87], [6.78, 5.23, 4.06], [3.13, 0.93, 0.05], [7.17, 2.77, 3.06], [8.44, 1.05, 6.68], [4.87, 6.86, 4.52], [2.73, 3.26, 4.55], [1.3, 8.3, 0.55]], "Hf": [[10.46, 0.64, 8.7], [3.12, 7.21, 9.81], [9.32, 0.61, 2.22], [3.47, 8.06, 2.26], [1.55, 3.16, 7.46], [7.46, 6.79, 10.64], [9.75, 8.04, 5.09], [8.86, 6.76, 2.49], [5.22, 4.41, 10.56], [5.51, 9.61, 4.1], [5.97, 9.03, 9.58], [4.52, 4.63, 2.64], [6.87, 3.22, 6.1], [0.99, 9.87, 6.36], [4.91, 1.63, 4.14], [9.74, 3.64, 2.3]]}}, "density": {"method": "The volume that VASP's r²SCAN gave after the learned potential's quench.", "known_error": "Against 31 measured amorphous metals it was 3% high on average, and its root-mean-square error in a change was 9%.", "g_per_cm3": 9.24}}